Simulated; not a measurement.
{"formula": "KLi3U2Se6", "space_group": "C2/m", "property": "Bader charges", "method": {"name": "r²SCAN+rVV10, with Bader's analysis of the density", "program": "our DFT code", "known_error": "In our tests on over 100 crystals, our DFT code's and VASP's mean charges of an element differed by 0.01 e in the median, and by about 0.3 e at most, in perchlorates, where our DFT code's match a calculation with all the electrons."}, "notes": ["Sites are numbered by element in the order of the structure's list, and are given only where an element's atoms differ by 0.05 e or more.", "A Bader charge is not an oxidation state: in a salt it's usually smaller, and in an alloy it also counts how the atoms share the space.", "Our own script averages the atoms' charges, and gives any maximum of the density on a bond between two like atoms of a non-metal or metalloid to those atoms.", "Electrons between the atoms, as in an electride, count as an atom's unless the density has a maximum there.", "The values leave out spin–orbit coupling.", "The remaining notes are on the crystal's structure and ground state.", "A partly filled 5f shell has several states in r²SCAN, and a calculation can end in one that is up to 0.1 eV per atom above the lowest, with another gap and another ranking of the magnetic orders.", "The ground state's moments on uranium are the spins alone, without the orbital moments that spin–orbit coupling brings. The real moments on uranium, and their order, may be quite different, or they may vanish.", "r²SCAN puts the filled 5f levels of uranium too high and the empty ones too low, which can close a gap, and then makes its magnetic order unreliable.", "r²SCAN+rVV10 can give a metal moments that are too large, or that the real one lacks, and can choose the wrong order."], "caution": "The crystal's structure or ground state is in some doubt; see the notes after the results.", "values": {"mean_charges_e": {"K": 0.78, "Li": 0.9, "U": 1.95, "Se": -1.23}, "charges_of_unlike_sites_e": {"Se1": -1.24, "Se2": -1.18, "Se3": -1.28}, "mean_basin_volumes_Å3": {"K": 20.1, "Li": 4.3, "U": 21.0, "Se": 38.4}}, "structure": {"cell": {"a": 16.924, "b": 4.181, "c": 8.753, "beta": 99.43}, "sites": [["K", "2a", 0, 0, 0], ["Li", "2c", 0, 0, 0.5], ["Li", "4i", 0.3439, 0, 0.2306], ["U", "4i", 0.3369, 0, 0.6705], ["Se", "4i", 0.166, 0, 0.5657], ["Se", "4i", 0.1879, 0, 0.1281], ["Se", "4i", 0.4984, 0, 0.7195]], "relaxed_in": "r²SCAN+rVV10", "starting_structure": "a calculated one from the Alexandria database"}, "ground_state": {"method": "r²SCAN+rVV10", "program": "our DFT code", "energy_above_hull_meV_per_atom": 74, "magnetic_order": "ferromagnetic", "kind_of_order_is_decided_in_this_method": false}, "notes_on_the_results": {"notes": ["The remaining notes are on the crystal's structure and ground state.", "The magnetic order is undecided, since the lowest states are too close to rank with confidence.", "Spin–orbit coupling takes the ground state's density of states at the Fermi level from 0.33 to 0.40 per eV per atom."]}, "run_times": {"this_property": ["Our DFT code, r²SCAN+rVV10 single point with Bader charges (12 atoms, 384 k-points, spin-polarised): 2.0 min on 16 vCPUs (Intel Xeon)."]}}